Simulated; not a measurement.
{"formula": "Zr4Zn2N", "space_group": "Fd-3m", "property": "phonon-limited electrical resistivity", "method": {"name": "An attempt at harmonic phonons and their coupling to the electrons by linear response in r²SCAN, without spin–orbit coupling, and then at the Boltzmann equation, whose result our own script scales to the converged plasma energy", "program": "dft"}, "notes": ["The DFT code relaxed the crystal again in r²SCAN, where its volume is the same. Linear response gave its harmonic phonons and their coupling to the electrons, on a mesh that stands for a supercell 12 Å wide. The electrons' smearing of 0.4 eV, with which the phonons were calculated, can hide a weak charge-density wave. For the sums over the Fermi surface, the phonons and their coupling were interpolated onto a much denser mesh."], "caution": "Some of these results are doubtful; see the notes after them.", "structure": {"origin_choice": 2, "cell": {"a": 12.442}, "sites": [["Zr", "16c", 0, 0, 0], ["Zr", "48f", 0.4432, 0.125, 0.125], ["Zn", "32e", 0.2132, 0.2132, 0.2132], ["N", "16d", 0.5, 0.5, 0.5]], "relaxed_in": "r²SCAN", "starting_structure": "a calculated one from the Alexandria database"}, "values": {"resistivity_300K_microohm_cm": null}, "ground_state": {"method": "r²SCAN", "program": "dft", "energy_above_hull_meV_per_atom": 28, "magnetic_order": "none"}, "notes_on_the_results": {"notes": ["No value is given. Its Fermi surface has features that are too fine for the mesh. There were 2 runs, in which the phonons' mesh, the k-points and the Fermi surface's mesh stood for supercells of the following widths. At 12, 37 and 100 Å, the Fermi surface wasn't well resolved, and λ was 0.95. At 12, 37 and 149 Å, the same happened. No larger mesh was tried, by our limits on a calculation's memory and time.", "The run's numbers follow all the same. They may be far off.", "By the Boltzmann equation, phonons give a perfect crystal 193 μΩ cm at 300 K.", "Carriers, in r²SCAN: a plasma energy of 1.68 eV, 1.08 states per eV per atom at the Fermi level, and a root mean square speed of 0.13 × 10⁶ m/s. The density of states is averaged over much less than 0.1 eV, and a mean over that range differs from it.", "Scattering: λ = 0.95, and λ_tr = 0.95 with each collision counted by how much it turns the current. Half of λ_tr comes from phonons under 18.3 meV. The lifetime, by Drude's formula, is 8.99 fs.", "In μΩ cm, the resistivity is 1207 λ_tr over the square of the plasma energy in eV, times 0.93 for how fully 300 K excites the phonons, and times 0.51 for the rest: the current favours the states that scatter least, and the bands change within kT of the Fermi level. With only the temperature and the phonons' excitation changed, as in Ziman's formula, it rises by 0.377% per K at 300 K, and falls to 27.6 μΩ cm at 77 K, where that formula errs high. Half of the resistivity at 77 K comes from phonons under 15.9 meV.", "The mean free path, weighted by the current, is 2.32 nm. That is so short that a real crystal's resistivity would begin to saturate, below this value. A square wire 8 nm wide along an edge of the cubic cell would have 220 μΩ cm, if its walls scatter every electron diffusely. Wires in other directions may differ: in our two tests on cubic metals, they gave up to 7% more in NiAl, and about twice as much in ReO₃.", "By Drude's formula, the resistivity is scaled from the plasma energy on the Fermi surface's mesh to the converged one. The mean free path isn't scaled, and its change with the mesh isn't given. With an eighth of the points on the mesh for the Fermi surface, the resistivity comes out 1% lower, and the wire's differs by 1%. The density of states on the mesh for the Fermi surface is 36% above the converged one, so λ is probably about as much too high. The figure that is given for the states at the Fermi level is the converged one, and not the mesh's. These numbers are from the run at 12, 37 and 149 Å. At q = (0.5, 0.5, 0.5) in the reciprocal axes of the cell that is given, where a distortion would double the primitive cell, the phonons are merely interpolated, so an instability there could be missed.", "The Fermi level lies on a narrow peak, where the density of states is 61% above its mean over about 0.2 eV either way. The smeared phonons don't feel that peak, and scattering would wash it out, so λ may be too high. Spin fluctuations are left out, and if they are strong here they would add to the resistivity."], "on_the_method": {"known_error": "In our tests it gave 0.35 to 1.6 times the measured resistivities of 37 compounds, and typically 0.85 times. Those runs had passed the checks that this one failed."}}, "run_times": {"this_property": ["r²SCAN single point (28 atoms, 3×3×3 k-mesh): 11 s on 4 vCPUs (AMD EPYC).", "r²SCAN single point (28 atoms, 6×6×6 k-mesh): 8 s on 16 vCPUs (AMD EPYC).", "r²SCAN relaxation (28 atoms, 5×5×5 k-mesh, 3 steps): 12 s on 16 vCPUs (Intel Xeon).", "r²SCAN DFPT electron–phonon coupling with its ground state, Boltzmann resistivity and Eliashberg equations, 2 runs (28 atoms, 108 k-points, 4-point q-mesh): 1.7 h (6,912-point fine k- and q-mesh) and 2.6 h (2,048-point fine k- and q-mesh) on 60 vCPUs.", "Together these used 261 vCPU-hours."]}}